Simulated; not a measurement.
{"formula": "Ca2Ir2In3Ga", "space_group": "Cm", "property": "plasma frequency and Fermi velocity", "method": {"name": "r²SCAN", "program": "The DFT code and BoltzTraP2 26.3.1", "known_error": "In our tests on 28 metals, its plasma frequencies missed the measured ones by 13% in the median and were mostly too high, most of all in the magnets Fe and FeSn, at 1.7 and 2.6 times the measured."}, "notes": ["BoltzTraP2 interpolated the bands from 896 irreducible k-points. The sums over the Fermi surface are at 300 K, without spin–orbit coupling. The plasma frequency is Drude's, unscreened. All electrons are taken to have one mean free path λ, which isn't calculated. Correlations that make electrons heavier are left out."], "structure": {"cell": {"a": 10.512, "b": 4.213, "c": 7.792, "beta": 90.77}, "sites": [["Ca", "2a", 0, 0, 0], ["Ca", "2a", 0.1322, 0, 0.5246], ["Ir", "2a", 0.2765, 0, 0.9885], ["Ir", "2a", 0.8431, 0, 0.5125], ["In", "2a", 0.4135, 0, 0.3022], ["In", "2a", 0.4241, 0, 0.7039], ["In", "2a", 0.708, 0, 0.2029], ["Ga", "2a", 0.7273, 0, 0.8094]], "relaxed_in": "r²SCAN", "starting_structure": "a calculated one from the Open Quantum Materials Database"}, "values": {"plasma_frequency_eV": 4.34, "rms_fermi_velocity_1e5_m_per_s": 5.71, "resistivity_times_mean_free_path_1e-16_ohm_m2": 15.7, "lowest_plasma_frequency_eV": 2.87, "highest_plasma_frequency_eV": 5.05, "resistivity_times_mean_free_path_along_best_axis_1e-16_ohm_m2": 11.2, "resistivity_times_mean_free_path_along_worst_axis_1e-16_ohm_m2": 33.4}, "ground_state": {"method": "r²SCAN", "program": "dft", "energy_above_hull_meV_per_atom": 28, "magnetic_order": "none"}, "notes_on_the_results": {"notes": ["The plasma frequency is 5.05 eV along b, 4.77 normal to the ab plane and 2.87 along a, with a root mean square of 4.34. On their own k-mesh, these sums have 0.48 states per eV and atom at the Fermi level.", "The resistivity times λ is 11.2 × 10⁻¹⁶ Ω m² along b, 14.0 normal to the ab plane and 33.4 along a, with a harmonic mean of 15.7."]}, "run_times": {"this_property": ["r²SCAN single point with band energies, 5 runs (8 atoms, 288 k-points): from 18 s (bands at 357 k-points) to 31 s (bands at 896 k-points) on 16 vCPUs (AMD EPYC), summing to 2.1 min.", "BoltzTraP2, band interpolation and Boltzmann transport, 3 runs (8 atoms, 6 bands): from 5 s (124 irreducible k-points) to 6 s (896 irreducible k-points) on 4 vCPUs (AMD EPYC), summing to 16 s.", "Together these used 35 vCPU-minutes."]}}